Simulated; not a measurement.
{"property": "core-level binding energies and their shifts (XPS)", "surface": "bare Ru(0001)", "species": "H2 (hydrogen), adsorbed whole. 2 of its H are each bonded to 1 Ru of the surface.", "structure_from": "r²SCAN+rVV10 in our DFT code relaxed it, after a search with a learned potential. It's the lowest structure found in which the adsorbate stays whole, but the search also met a lower product of a reaction. In that functional it lies at -0.68 eV from the clean slab and the free adsorbate.", "series": ["Core levels after adsorption of light diatomic gases on bare Ru(0001), changing the molecule", "Core levels after adsorption of H2 on the close-packed faces of bare metals, changing the metal", "Core levels after adsorption of H2 on the metals, nitrides and oxides that meet in selective deposition, changing the surface", "Core levels after adsorption of H2 on Ru(0001), changing how the surface is ended"], "slab": "The slab was cut from the bulk crystal, with 4 atomic layers. The lowest 2 are held at the bulk's places. Here its cell has 64 Ru and 2 H in all, on 1.01 nm², which makes 0.99 of the added species per nm².", "definition": "A binding energy is the energy that takes one electron out of that atom's core shell, with the other electrons relaxed and the nuclei held, as in the main line of an X-ray photoelectron spectrum (XPS). It counts from the Fermi level. For a shift from a gas, the clean face's work function is added. A shift is this line less the other, so that a positive one is a higher binding energy. Its initial-state part is the change in the depth of the shell's Kohn–Sham level without a hole, and its final-state part is the rest, which is negative where the hole is better screened. Satellites, multiplets and vibrations are left out.", "method": "Plane-wave PAW DFT in VASP 6.6.1, in r²SCAN, RPBE and PBEsol, all on that one structure, with a cutoff of 450 eV, real-space projectors, Gaussian smearing of 0.15 eV, a shifted 3×3 mesh, and the Coulomb kernel cut off across the vacuum. The PAW files are Ru and H. Each energy is the difference of two self-consistent total energies, with and without the hole (ΔSCF). The hole is spherical and has no spin, and the rest of the core is frozen. The runs have no spin. The electron goes to the Fermi level. Our own classical correction, for a charge and its mirror image with the calculated dipole, takes out the repulsion of the hole's periodic images. Charges are Bader's, from critic2, and count the hole's own. They're only a rough guide to a shift, since a hole makes its atom's basin swell, and the border between two atoms of one element moves easily. So a species' gain of Bader electrons overstates what the hole draws from the slab, most of all where its atom is bonded to the surface. A bond here is a distance within about 0.4 Å of the sum of two covalent radii.", "scale": "The calculation gives only differences, so each functional is made to match one measured line of each element, which no shift depends on: Ru 3d5/2 at 280 eV from the Fermi level in ruthenium (as given by the X-Ray Data Booklet).", "known_errors": "Our lab check was on faces of metals, clean and with atoms or small molecules. r²SCAN missed 19 measured shifts of the substrate's own top atoms by 0.07 eV on average, or 20% of their mean size (RPBE by 0.06 eV and PBEsol by 0.06 eV), and by 0.1 at most, and had the right sign in 15 of the 15 of 0.2 eV or more. It missed 34 binding energies by 0.20 eV on average, or 0.05% (RPBE by 0.26 eV and PBEsol by 0.27 eV), and by 0.7 at most. In a change of those from one species or surface to another it missed by 0.29 eV, or 23% of the changes' mean size. That met our own marks. On the molecules by which we chose the PAW files, r²SCAN's shifts differed on average from those of all-electron PySCF, whose whole core relaxes, by 0.34 eV for Ru (5%; 3 molecules; 0.07 eV in the final-state part alone). In tests on Al, Cu or Ru, a line moved by 0.02 eV on average and 0.07 at most with the holes twice as far apart, at the same coverage (6 holes, in PBEsol); by 0.01 eV on average and 0.02 at most with a finer k-mesh (6 holes, in PBEsol); by 0.04 eV on average and 0.14 at most with a cutoff of 600 eV and exact projectors (6 holes, in r²SCAN). At the top of a tall species the holes' distance moved one by 0.11 eV. No thicker slab of a metal was tested. No shift of a surface species from a free molecule was checked against measurements, and such a one also has the error of the face's vacuum level. The lines are for this coverage, and include the field of the species in the other cells. In three PBEsol tests outside metals, a quarter of the coverage moved a line by 0.14 to 0.37 eV, or 14 to 27% of the species' change to the vacuum level. A line also depends on its structure: bonds 0.02 Å shorter moved one molecule's Hf 4f by 0.22 eV.", "doubts_on_the_structure": ["It counts as whole, but has 1 H–H bond stretched by over 18%, and so has gone part of the way to a reaction."], "substrate": {"about": "Its own lines are of a hole in a supercell of 96 atoms of the bulk crystal, at the slab's calculated lattice. The scales' crystals have lattices of their own, so even a pure metal's line can differ a little from the one that sets its scale.", "binding_energy_eV": {"Ru 3d5/2": {"r²SCAN": 279.99, "RPBE": 280.0, "PBEsol": 279.99}}, "clean_face's_work_function_eV": {"r²SCAN": 5.05, "RPBE": 4.87, "PBEsol": 5.17}, "work_function_with_the_species_in_r²SCAN_eV": 4.87}, "lines": [{"line": "Ru 3d5/2", "atom": "Ru1", "which_is": "surface Ru bonded to 2 H and 9 Ru", "atoms_like_it_with_itself": 1, "bond_lengths_ang": {"H": [1.7, 1.7], "Ru": "2.65 to 2.73"}, "height_over_the_clean_face's_outermost_heavy_atom_ang": 0.1, "binding_energy_eV": {"r²SCAN": 279.8, "RPBE": 279.8, "PBEsol": 279.78}, "shifts": [{"from": "the substrate's own line", "eV": {"r²SCAN": -0.2, "RPBE": -0.2, "PBEsol": -0.21}, "initial-state_part_in_r²SCAN_eV": -0.28, "final-state_part_in_r²SCAN_eV": 0.08}], "in_r²SCAN": {"bader_charge_without_and_with_the_hole_e": [-0.03, -0.32], "correction_for_the_hole's_images_already_included_eV": 0.0}}], "agreement_of_the_functionals": {"shifts_whose_sign_they_agree_on": 1, "shifts_whose_sign_they_disagree_on": 0, "their_mean_span": "0.01 eV, or 6% of the shifts' mean size"}, "clean_face's_top_atoms'_binding_energies_in_r²SCAN_eV": ["Ru bonded to 9 Ru, 0.0 Å deep: 279.65", "Ru bonded to 12 Ru, 2.0 Å deep: 280.16"], "structure": {"about": "In Å, with z along the outward normal. The atoms with lines are numbered, and the rest of the species and the slab's nearest atoms follow.", "cell_ang": [[10.788, 0.0, 0.0], [-5.394, 9.343, 0.0], [0.0, 0.0, 19.0]], "atoms": ["Ru1 0.00 0.00 0.00", "H 0.40 -0.21 1.64", "H -0.44 0.23 1.63", "Ru -0.01 -1.56 -2.15", "Ru 1.35 0.79 -2.15", "Ru -1.36 0.79 -2.16", "Ru 1.35 -2.35 -0.10", "Ru 2.71 0.01 -0.10", "Ru -1.37 2.36 -0.10", "Ru 1.35 2.37 -0.10", "Ru -2.73 0.01 -0.10", "Ru -1.37 -2.35 -0.10"]}, "run_times": ["the ground state of a slab in VASP, in PBEsol and then RPBE and then r²SCAN (66 atoms): 1,002 s on 16 vCPUs (AMD EPYC).", "a core hole of a slab in VASP, in PBEsol and then RPBE and then r²SCAN (66 atoms): 970 s on 16 vCPUs (Intel Xeon)."]}